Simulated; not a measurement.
{"formula": "CrRh6Cu", "space_group": "P4/mmm", "property": "magnetic ordering temperature, exchange couplings and magnons", "method": {"name": "r²SCAN linear response, with a classical Monte Carlo", "program": "The DFT code and UppASD 6.0.2"}, "notes": ["The spins are turned slightly, with all the electrons free to relax, and the energy is mapped on E = −Σ J e·e over pairs of unit vectors, so a positive J favours parallel spins.", "The model leaves out anisotropy, which can hold a collinear order against a small gain.", "The Curie–Weiss temperature is much rougher than an ordering temperature, and can have the wrong sign where couplings compete.", "A coupling's neighbours are the number of such pairs that an atom of its first site has, on average.", "The remaining notes are on the crystal's structure and ground state.", "r²SCAN puts the magnetic metals Cr, Fe and Co too low in energy beside many of their compounds, so one that has been made can seem unstable, most of all where that element is among its competing phases.", "r²SCAN can give a metal moments that are too large, or that the real one lacks, and can choose the wrong order."], "caution": "Some of these results are doubtful; see the notes after them.", "values": {"neel_temperature_K": null, "mean_field_temperature_K": null, "curie_weiss_temperature_K": 611, "model_keeps_the_order": false, "magnon_bandwidth_meV": null, "mean_spins_by_hirshfeld_partitioning_μB": {"Cr": 2.43}, "chief_couplings": [{"pair": "Cr–Cr", "distance_Å": 3.77, "neighbours": 4, "spins": "opposed", "J_meV": 0.04}, {"pair": "Cr–Cr", "distance_Å": 5.33, "neighbours": 4, "spins": "parallel", "J_meV": 33.1}, {"pair": "Cr–Cr", "distance_Å": 8.43, "neighbours": 8, "spins": "opposed", "J_meV": 1.2}, {"pair": "Cr–Cr", "distance_Å": 8.43, "neighbours": 8, "spins": "opposed", "J_meV": -0.2}, {"pair": "Cr–Cr", "distance_Å": 9.24, "neighbours": 8, "spins": "parallel", "J_meV": 0.5}, {"pair": "Cr–Cr", "distance_Å": 10.66, "neighbours": 4, "spins": "parallel", "J_meV": 2.4}, {"pair": "Cr–Cr", "distance_Å": 10.66, "neighbours": 8, "spins": "parallel", "J_meV": 0.4}]}, "structure": {"cell": {"a": 3.768, "c": 7.544}, "sites": [["Cr", "1a", 0, 0, 0], ["Rh", "1c", 0.5, 0.5, 0], ["Rh", "1d", 0.5, 0.5, 0.5], ["Rh", "4i", 0, 0.5, 0.2475], ["Cu", "1b", 0, 0, 0.5]], "relaxed_in": "r²SCAN", "starting_structure": "a calculated one from the Alexandria database"}, "ground_state": {"method": "r²SCAN", "program": "dft", "energy_above_hull_meV_per_atom": 31, "magnetic_order": "antiferromagnetic", "kind_of_order_is_decided_in_this_method": false}, "notes_on_the_results": {"notes": ["With all its spins parallel, the crystal lies 1.7 meV per spin above this order in r²SCAN, which is far more than in the model. So its spins don't follow the model, and none of these values can be relied on.", "In this calculation it is a metal. The spins of Cr are given the atoms' own moments, by Hirshfeld's partitioning, since the DFT code's figure for the moment that turns with each is much smaller, or of the other sign. The magnons depend on that choice, and are rough.", "All of one atom's couplings add up to: Cr +139 meV. In such a sum each counts as positive where it favours this order. The model fades them out between 12 and 24 Å, and each sum is of the faded ones, though the chief couplings are given whole. In the model, parallel spins lie 9.7 meV per spin below this order, with the structure held.", "Cooled in UppASD, the model ends in another collinear order, 9.7 meV per spin below this order. That gain is 12.3% of the cooled state's energy. In that state the Cr–Cr pairs at 8.43 Å that are opposed in this order have a mean cosine of +1.00, and the Cr–Cr pairs at 13.59 Å that are opposed in this order have a mean cosine of +1.00.", "In a classical Monte Carlo (UppASD) the cooled state orders at 434 K, against 611 K in mean field. Since that state isn't the collinear order that was calculated, neither of its temperatures is given as a value. Couplings from small turns may not hold so far from the calculated order, so they suggest only that turning some spins would lower it.", "The response is on a k-mesh of 500 points, with a smearing of 0.1 eV.", "A metal's distant couplings converge slowly. In our test on 142 metals of up to 16 atoms, by the force theorem, a k-mesh 1.5 times as fine, with the couplings faded out by 36 Å, changed the mean-field temperature by a median 1%. It changed those stiffnesses and magnon speeds that we would give as values by a median 3%, and one in ten by over 14%, and it reversed the order's stability against small turns in 9 of the metals.", "The remaining notes are on the crystal's structure and ground state.", "The magnetic order is undecided, since the lowest states are too close to rank with confidence."]}, "run_times": {"this_property": ["r²SCAN single point (16 atoms, 64 k-points, spin-polarised, light settings): 10 s on 4 vCPUs (AMD EPYC).", "r²SCAN single point with exchange couplings (16 atoms, 500 k-points, spin-polarised): 5.7 min on 16 vCPUs (Intel Xeon).", "UppASD, classical Heisenberg Monte Carlo temperature scan with the model's ground state (2 spins and 518 couplings per cell, supercells of some thousands of spins): 4.0 min on 2 vCPUs (AMD EPYC).", "Together these used 1.7 vCPU-hours."]}}